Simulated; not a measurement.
{"formula": "SrTm2S4", "space_group": "Pnma", "property": "surface energy and band edges", "of": {"face": "(1 0 1)", "terminations": ["S, with Tm at 1.83 Å beneath it as cut", "S, with TmS at 0.50 Å, S at 0.79 Å and S at 1.30 Å beneath it as cut"]}, "method": {"name": "r²SCAN on a slab", "program": "our DFT code"}, "notes": ["The cut isn't flat, but goes round some atoms.", "The cut breaks 11.0 Sr–S (3.07 to 3.28 Å) and 5.5 Tm–S (2.68 to 2.72 Å) bonds per nm², for the two new faces together.", "The slab's two sides differ, so its energy and stress are their means, and any pair of numbers is in the order of the terminations.", "The slab is bare and stoichiometric. A learned potential (PET-OMat) chose its cut and starting positions, from which r²SCAN relaxed it, with its middle held.", "The remaining notes are on the crystal's structure and ground state.", "Tm is calculated as trivalent, with its 4f electrons held in the core, so their moment and levels are left out. Its PAW file is pslibrary's, regenerated with an added f projector that was set by agreement with VASP.", "Tm's empty 4f level may really lie below the conduction band, and narrow the gap.", "The gap in r²SCAN is usually too narrow, unless a real 4f level lies inside it."], "caution": "Some of these results are doubtful; see the notes after them.", "structure": {"cell": {"a": 11.948, "b": 3.932, "c": 14.167}, "sites": [["Sr", "4c", 0.2409, 0.25, 0.163], ["Tm", "4c", 0.0639, 0.25, 0.3894], ["Tm", "4c", 0.082, 0.25, 0.9001], ["S", "4c", 0.0869, 0.25, 0.5769], ["S", "4c", 0.2944, 0.25, 0.8302], ["S", "4c", 0.373, 0.25, 0.5276], ["S", "4c", 0.4745, 0.25, 0.2841]], "relaxed_in": "r²SCAN", "starting_structure": "a calculated one from the Materials Project", "slab": {"atoms": 84, "thickness_A": 27.4, "surface_cell": {"a": 3.93, "b": 18.53, "gamma": 90.0}}}, "values": {"mean_surface_energy_J_per_m2": null, "ionisation_energy_eV": null, "electron_affinity_eV": null}, "ground_state": {"method": "r²SCAN", "program": "our DFT code", "energy_above_hull_meV_per_atom": 0, "magnetic_order_without_4f_moments": "none"}, "notes_on_the_results": {"notes": ["More than 3.5 Å below the face, neighbouring atoms move 0.5 Å against each other as the slab relaxes, so it may no longer be a piece of this crystal. So its figures are unreliable, and none is given as a value."], "on_the_method": {"known_error": "None applies, since it gives no value."}}, "run_times": {"this_property": ["The learned potential PET-OMat, first guess at the structure, which DFT may not use (28 atoms): 10 s on 4 vCPUs (Intel Xeon).", "The learned potential PET-OMat, screening and relaxations of candidate slabs, 3 runs (at most 128 atoms): from 66 s (1 face) to 5.2 min (13 faces) on 16 vCPUs, summing to 8.8 min.", "Our DFT code, r²SCAN relaxation in a fixed cell (28 atoms, 10 k-points, cell with vacuum, 5 steps): 70 s on 4 vCPUs (Intel Xeon 6975P-C).", "Our DFT code, r²SCAN relaxation in a fixed cell, 5 runs (cell with vacuum): from 36 s (28 atoms, 10 k-points, 5 steps) to 2.5 min (56 atoms, 10 k-points, 6 steps) on 16 vCPUs (Intel Xeon), summing to 7.8 min.", "Our DFT code, r²SCAN single point, 7 runs (28 atoms): from 23 s (36 k-points) to 82 s (12 k-points, cell with vacuum) on 4 vCPUs (Intel Xeon), summing to 6.3 min.", "Our DFT code, r²SCAN single point, 5 runs (12 k-points, cell with vacuum): from 53 s (56 atoms) to 2.9 min (84 atoms) on 16 vCPUs (Intel Xeon), summing to 8.8 min.", "Our DFT code, r²SCAN single point with band energies, 3 runs (12 k-points, cell with vacuum): from 2.2 min (56 atoms, bands at 21 k-points) to 4.8 min (84 atoms, bands at 15 k-points) on 16 vCPUs (Intel Xeon), summing to 9.8 min.", "Our DFT code, r²SCAN single point with band energies, 2 runs (28 atoms, bands at 1 k-point): 35 s (12 k-points) and 58 s (24 k-points) on 4 vCPUs (Intel Xeon).", "Our DFT code, HSE06 single point (28 atoms, 12 k-points): 98 s on 32 vCPUs (Intel Xeon).", "Our DFT code, HSE06 single point, 2 runs (28 atoms, cell with vacuum): 6.2 min (4 k-points) and 9.5 min (8 k-points) on 16 vCPUs (Intel Xeon).", "Together these used 15 vCPU-hours.", "These runs were for 3 cuts of its faces together."]}}